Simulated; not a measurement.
{"material": "amorphous Zr₅₃La₂₄Hf₂₃ oxide", "family": "amorphous high-κ oxides", "design": {"base": "Zr", "second": "Hf", "second_percent": 23, "third": "La", "third_percent": 24, "fourth": null, "fourth_percent": 0, "nitrogen": 0}, "nominal_atomic_percent": {"Hf": 7.99, "La": 8.33, "O": 65.28, "Zr": 18.4}, "method": "One cell of this glass, which learned potentials quenched from the melt and DFT then relaxed. One cell's values scatter about the glass's. Springs kept the hot anions from pairing. So fast a quench leaves more disorder than a real glass has, and the composition may really crystallise or unmix. VASP then calculated the cells in r²SCAN+rVV10 at one k-point, without spin. A cell counts as relaxed if no force is over 0.15 eV/Å. A learned potential proposes how the ions follow a strain or a field, and directions in which it slides are pinned. That can leave one cell's modulus a fifth too high. The moduli are Voigt's averages, an upper bound. Neighbours are counted within 1.32 times the cation's usual distance to its three nearest anions, and their means are over the cations. The mean bond length averages each kind of bond's median. The formation energy is from the elements' crystals and molecules, whose runs had their own cutoff and k-meshes, with no correction. The electrons' responses are plain r²SCAN's. The spectrum is of independent electrons on a finer mesh, with the empty bands raised by HSE06's shift. Tauc's line is fitted where α is 30,000 to 200,000 per cm, and no gap is given where it ends well below the cells' lowest transitions. The index is at 633 nm, from ε∞ in a finite field, with that spectrum's dispersion.", "check_against_measurements": {"summary": "Against measurements on dense films and bulk glasses of oxides and oxynitrides, this method's mean error, and its root-mean-square error in a change, were: density 1% low and 5% (45 cases); Young's modulus 18% low and 21% (29 cases); index 1% high and 3% (34 cases); dielectric constant κ 3% low and 37% (76 cases); Tauc gap 13% low and 23% (31 cases, and 1 with no value). Over amorphous materials of all sorts, they were 1% high and 2% for 50 bond lengths, and 1% high and 13% for 53 coordination numbers. No formation energy or thermal conductivity was compared.", "properties": {"density": {"bar": "met", "least_change_taken_as_resolved": "12%"}, "Young's modulus": {"bar": "missed, with an error in a change of 21% (23% among films), against a bar of 11% and 64% for predicting no change", "least_change_taken_as_resolved": "26%"}, "refractive index": {"bar": "missed, with an error in a change of 4.1% among films, against a bar of 3.5% and 19% for predicting no change", "least_change_taken_as_resolved": "7%"}, "dielectric constant κ": {"bar": "missed, with an error in a change of 37% (45% among films), against a bar of 15% and 90% for predicting no change", "least_change_taken_as_resolved": "57%"}, "Tauc gap": {"bar": "missed, with an error in a change of 23%, against a bar of 9% and 39% for predicting no change", "least_change_taken_as_resolved": "26%"}, "mean bond length": {"bar": "missed, with an error in a change of 2.7% among films, against a bar of 2% and 22% for predicting no change", "least_change_taken_as_resolved": "4%"}, "mean coordination number": {"bar": "missed, with an error in a change of 13% (15% among films), against a bar of 10% and 69% for predicting no change", "least_change_taken_as_resolved": "17%"}}}, "known_limit": "In the comparison with measurements, five of nine films with much La or Zr had a calculated κ of 1.6 to 1.8 times the measured one, though two of LaLuO₃ had a third too little. So a rise in κ that comes from adding either may not be real.", "atoms_in_the_cell": {"Hf": 8, "La": 8, "O": 64, "Zr": 18}, "density_g_per_cm3": 6.53, "youngs_modulus_gpa": 125.985, "mean_coordination": 6.618, "mean_bond_length_angstrom": 2.217, "formation_energy_ev_per_atom": -3.719, "bulk_modulus_gpa": 121.286, "shear_modulus_gpa": 47.474, "failures": [], "structure_from_the_learned_potential": {"cubic_cell_side_angstrom": 10.991, "positions_angstrom": {"Hf": [[9.08, 9.595, 2.989], [8.92, 3.61, 7.291], [9.445, 6.833, 8.506], [10.965, 6.649, 2.173], [4.719, 10.633, 4.912], [7.119, 9.467, 6.57], [3.17, 5.59, 4.473], [0.516, 0.863, 3.265]], "La": [[9.793, 10.606, 8.051], [8.11, 1.719, 4.357], [8.927, 1.854, 0.198], [4.547, 2.632, 3.331], [2.675, 9.832, 1.744], [3.645, 6.023, 0.652], [1.09, 8.496, 5.224], [3.53, 3.298, 7.294]], "O": [[1.777, 10.422, 3.976], [7.712, 6.656, 9.682], [9.635, 4.654, 8.904], [5.637, 1.649, 1.338], [5.322, 7.493, 10.602], [10.246, 7.916, 3.722], [9.222, 5.894, 1.199], [0.378, 10.312, 6.451], [1.88, 4.41, 8.773], [2.327, 1.242, 2.166], [6.584, 6.227, 1.851], [3.931, 6.788, 2.835], [7.424, 6.33, 4.317], [1.797, 4.66, 5.988], [2.404, 3.897, 3.387], [1.224, 5.168, 0.863], [10.922, 10.43, 1.894], [5.073, 6.34, 5.05], [8.273, 8.948, 4.867], [9.475, 8.371, 1.283], [4.001, 9.841, 8.649], [1.846, 8.25, 7.732], [5.547, 4.729, 7.531], [8.91, 1.903, 8.362], [1.26, 6.135, 3.684], [0.156, 2.811, 2.693], [3.864, 3.812, 1.289], [4.589, 10.452, 0.165], [6.916, 2.182, 9.951], [3.69, 6.527, 8.393], [8.146, 5.526, 6.744], [3.136, 9.785, 5.948], [8.149, 0.227, 6.429], [8.408, 3.09, 2.113], [10.705, 6.675, 6.616], [5.605, 8.79, 5.33], [0.274, 2.796, 10.951], [1.188, 7.971, 1.243], [0.985, 1.952, 4.994], [10.025, 0.065, 10.319], [7.147, 2.871, 6.556], [8.609, 8.147, 7.161], [6.715, 3.779, 3.954], [2.11, 1.25, 7.915], [1.728, 10.231, 10.557], [4.374, 4.021, 5.245], [3.035, 2.075, 10.659], [2.769, 7.02, 5.843], [9.841, 8.551, 9.478], [5.85, 8.087, 7.939], [4.771, 1.744, 8.739], [3.681, 1.358, 5.26], [9.872, 3.304, 5.643], [7.181, 8.702, 2.547], [9.814, 0.163, 4.107], [4.72, 9.568, 2.959], [6.036, 0.684, 3.754], [7.084, 9.465, 0.205], [5.676, 0.049, 6.598], [5.16, 4.716, 10.245], [8.113, 0.207, 2.055], [7.159, 10.354, 8.627], [0.368, 6.501, 9.26], [9.822, 5.284, 3.778]], "Zr": [[1.642, 6.244, 7.627], [5.693, 9.338, 9.749], [1.902, 0.534, 6.042], [5.728, 7.572, 3.537], [1.851, 3.032, 1.361], [0.482, 4.008, 4.424], [6.17, 10.666, 1.753], [5.049, 2.698, 10.701], [10.843, 9.405, 0.047], [2.992, 0.405, 9.527], [6.335, 4.875, 5.631], [9.031, 7.057, 5.315], [7.676, 7.473, 0.659], [6.802, 1.323, 8.002], [5.741, 6.131, 8.918], [8.096, 4.909, 2.681], [3.825, 8.324, 7.233], [0.375, 4.569, 10.026]]}}, "structure_relaxed_by_dft": {"cubic_cell_side_angstrom": 10.979, "positions_angstrom": {"Hf": [[9.091, 9.576, 2.976], [8.896, 3.61, 7.284], [9.439, 6.838, 8.481], [10.967, 6.624, 2.159], [4.691, 10.619, 4.91], [7.106, 9.453, 6.545], [3.163, 5.594, 4.455], [0.524, 0.86, 3.269]], "La": [[9.768, 10.604, 8.059], [8.101, 1.698, 4.342], [8.904, 1.853, 0.194], [4.535, 2.629, 3.329], [2.661, 9.816, 1.754], [3.634, 6.028, 0.626], [1.078, 8.482, 5.236], [3.512, 3.293, 7.287]], "O": [[1.797, 10.409, 3.986], [7.717, 6.655, 9.663], [9.62, 4.66, 8.884], [5.653, 1.649, 1.337], [5.343, 7.488, 10.601], [10.247, 7.905, 3.715], [9.214, 5.889, 1.191], [0.368, 10.3, 6.454], [1.876, 4.404, 8.77], [2.337, 1.239, 2.175], [6.573, 6.209, 1.846], [3.921, 6.776, 2.813], [7.412, 6.321, 4.308], [1.799, 4.658, 5.989], [2.404, 3.893, 3.379], [1.204, 5.172, 0.877], [10.941, 10.4, 1.905], [5.06, 6.347, 5.042], [8.256, 8.934, 4.843], [9.479, 8.352, 1.274], [3.991, 9.813, 8.646], [1.836, 8.237, 7.731], [5.538, 4.726, 7.527], [8.895, 1.901, 8.35], [1.258, 6.127, 3.688], [0.154, 2.798, 2.695], [3.857, 3.814, 1.287], [4.591, 10.454, 0.165], [6.905, 2.212, 9.924], [3.688, 6.517, 8.408], [8.13, 5.524, 6.737], [3.124, 9.78, 5.969], [8.125, 0.234, 6.411], [8.413, 3.088, 2.097], [10.691, 6.662, 6.611], [5.588, 8.782, 5.319], [0.261, 2.801, 10.945], [1.215, 7.949, 1.247], [0.983, 1.949, 4.998], [10.027, 0.061, 10.331], [7.126, 2.877, 6.55], [8.599, 8.143, 7.139], [6.72, 3.768, 3.947], [2.097, 1.259, 7.92], [1.737, 10.212, 10.541], [4.368, 4.029, 5.229], [3.023, 2.078, 10.659], [2.767, 7.014, 5.84], [9.842, 8.55, 9.448], [5.854, 8.08, 7.924], [4.755, 1.729, 8.735], [3.673, 1.363, 5.269], [9.857, 3.312, 5.638], [7.187, 8.685, 2.527], [9.814, 0.156, 4.105], [4.711, 9.539, 2.952], [6.011, 0.673, 3.749], [7.094, 9.469, 0.196], [5.659, 0.037, 6.591], [5.169, 4.717, 10.238], [8.111, 0.207, 2.069], [7.159, 10.348, 8.615], [0.367, 6.501, 9.26], [9.816, 5.281, 3.769]], "Zr": [[1.64, 6.238, 7.627], [5.698, 9.334, 9.735], [1.891, 0.529, 6.056], [5.718, 7.568, 3.526], [1.847, 3.028, 1.358], [0.487, 3.999, 4.429], [6.162, 10.652, 1.754], [5.038, 2.707, 10.697], [10.848, 9.384, 0.042], [2.998, 0.406, 9.521], [6.319, 4.867, 5.622], [9.019, 7.044, 5.298], [7.665, 7.464, 0.652], [6.783, 1.322, 7.985], [5.752, 6.125, 8.908], [8.084, 4.902, 2.674], [3.826, 8.31, 7.23], [0.359, 4.572, 10.02]]}}, "run_times": ["melt and quench on the learned potential PET-MAD-S 1.6 (with VASP's single points, to correct its pressure), 6 runs (98 atoms): 8,192 to 9,173 s each on 4 vCPUs (AMD EPYC).", "r²SCAN+rVV10 relaxation in VASP, 6 runs (98 atoms): 389 to 1,915 s each on 16 vCPUs (AMD EPYC).", "r²SCAN response to a field in VASP, 4 runs (98 atoms): 1,600 to 3,733 s each on 16 vCPUs (AMD EPYC, Intel Xeon).", "r²SCAN+rVV10 force constants in VASP, 4 runs (98 atoms): 953 to 1,155 s each on 16 vCPUs (AMD EPYC).", "r²SCAN+rVV10 elastic constants in VASP, 6 runs (98 atoms): 1,165 to 2,178 s each on 16 vCPUs (AMD EPYC, Intel Xeon).", "HSE06 levels in VASP, 4 runs (98 atoms): 415 to 543 s each on 16 vCPUs (AMD EPYC).", "r²SCAN optical spectrum in VASP, 4 runs (98 atoms): 820 to 1,617 s each on 16 vCPUs (AMD EPYC, Intel Xeon)."]}